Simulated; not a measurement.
{"title": "Diffusion of Nb through TiAl₃, by Al vacancies", "series": ["Guests in TiAl₃, on the Al site", "Nb in intermetallic compounds, on a host atom's site"], "method": "Plane-wave PAW DFT in our DFT code, in a neutral periodic cell of the ideal crystal, of fixed size, at 0 K, with no zero-point energy or spin–orbit coupling. The learned potential PET-MAD-S 1.6 proposed starting structures, and gives none of the values. r²SCAN relaxed them with quicker settings: a 2×2×2 k-mesh, a smearing of 0.2 eV, coarser grids, larger cores for a host's late metals, and plane waves that fade out around 390 eV. r²SCAN's energies are single points at those structures, on a 6×6×5 mesh (interpolated from a coarser one) with that cutoff at 390 eV and a search for lower electronic and magnetic states, and are extrapolated from a smearing of 0.1 eV to none. PBEsol, RPBE and optB86b-vdW gave single points on the coarse mesh, with spin only where r²SCAN has moments and with those structures stretched to each one's own lattice, and take r²SCAN's correction for the mesh.", "search": "The potential found 21 forms and tried 61 paths between them. r²SCAN then made 15 relaxations, screened the saddles that could matter by single points, and made 11 climbing-image elastic bands, from bent starts. No saddle's vibrations were calculated. The search allows one vacancy, within 5.2 Å of the guest, and at most one host atom on a wrong site, so it leaves out clusters of vacancies. This is diffusion through the perfect lattice, while in a real film grain boundaries are often much faster.", "definitions": "The migration barrier is the highest saddle of the lowest path found on which the guest can travel without end, over the defect's lowest form. The pair has to travel as a whole, so the vacancy must also get round the guest, or leave it and come back. A binding energy is positive where the two attract. The activation energies are the highest saddle over the lone guest on its site, with and without the cost of making the vacancy, and hold at low temperature while few guests are paired. But where a vacancy costs less than the binding energy, most guests on these sites are paired in equilibrium, so the one with equilibrium vacancies counts from the pair, and equals the migration barrier. Clusters aren't allowed for. A guest that prefers another sort of site has to pay that difference too. A removed host atom goes to a reservoir at either of two limits. Each is where the host meets that pure element (hexagonal close-packed Ti; face-centred cubic Al) or, if that comes first, where the other element's vacancies cost nothing. Each method has its own limits, which are named as in r²SCAN. These are outer bounds, which ignore antisites, the host's other compounds and any that the guest would form. A relaxation volume is by how much the defect would swell the crystal at a fixed shape (which the bulk modulus also assumes), and directions are on the conventional cell's three axes.", "known_errors": "Against measurements, the main method's activation energies with equilibrium vacancies, taken at a pure element's chemical potential or midway between the two and not at these records' narrower limits, were 51% off on average (2.25 eV, and at worst 101% too high, for Mo in MoSi₂) for 10 cases in TiC, ZrC, NbC, NiAl, MoSi₂, TiSi₂, CoSi₂ and TiN, and 9 were too high. That misses our mark for the values. The other functionals erred alike. The cell's size and the search's limits explain a part. The rest, which wasn't tested, is probably that real samples are off stoichiometry, and diffuse by clusters of defects or along boundaries. So diffusion in a real film may be many decades faster. The barrier wasn't checked apart from the other terms. In tests, a final mesh 1.6 times as dense moved 9 barriers by 0.01 eV on average (0.4% of their size, and 0.03 eV at most), and 21 vacancies' formation energies by 0.03 eV on average (1.4% of their size, and 0.13 eV at most). Cells of twice the size moved 14 barriers by 0.09 eV on average (3.0% of their size, and 0.39 eV at most), and 12 vacancies' formation energies by 0.07 eV on average (2.3% of their size, and 0.29 eV at most). VASP in our DFT code's place moved 7 barriers by 0.01 eV on average (0.3% of their size, and 0.02 eV at most), and 4 vacancies' formation energies by 0.01 eV on average (0.3% of their size, and 0.02 eV at most). The search can miss a lower path or form. Of 53 routes that a test searched again, twice as hard and with other potentials, 4 ended with a saddle or a resting form over 0.1 eV lower, and 2 with one that much higher, by up to 23% of the barrier. Binding energies are less sure in proportion. The denser mesh moved 7 of them by 0.03 eV on average (9% of their size, and 0.06 eV at most), and the larger cells moved 10 by 0.04 eV (10%, and 0.14 eV at most).", "doubts": ["Some of these results are doubtful; see the notes after them."], "host": {"name": "TiAl₃", "structure": "TiAl₃ type", "space_group": "I4/mmm (139)", "r²SCAN lattice constants, Å": [3.825, 3.825, 8.56], "r²SCAN bulk modulus, GPa": 115, "supercell": "108 sites, at least 11.48 Å from their images", "formation energy, eV per atom": {"r²SCAN": -0.44, "PBEsol": -0.4, "RPBE": -0.39, "optB86b-vdW": -0.4}, "r²SCAN mean Bader charges, e": {"Ti": 0.9, "Al": -0.3}, "r²SCAN chemical potentials, in eV from the pure elements'": {"Ti-rich": {"Ti": 0.0, "Al": -0.58}, "Al-rich": {"Ti": -1.74, "Al": 0.0}}}, "values": {"migration barrier, eV": {"r²SCAN": 1.62, "PBEsol": 1.47, "RPBE": 1.44, "optB86b-vdW": 1.43}, "vacancy's formation energy, eV": {"against pure Al": {"r²SCAN": 2.55, "PBEsol": 2.56, "RPBE": 2.28, "optB86b-vdW": 2.44}, "Ti-rich": {"r²SCAN": 1.97, "PBEsol": 2.02, "RPBE": 1.76, "optB86b-vdW": 1.9}, "Al-rich": {"r²SCAN": 2.55, "PBEsol": 2.56, "RPBE": 2.28, "optB86b-vdW": 2.44}}, "activation energy with equilibrium vacancies, eV": {"Ti-rich": {"PBEsol": 3.0, "RPBE": 2.73, "optB86b-vdW": 2.86}, "Al-rich": {"PBEsol": 3.54, "RPBE": 3.25, "optB86b-vdW": 3.4}}, "the path's highest hop that moves the guest": {"in which": "the guest moves 2.58 Å", "its top over the lowest pair, eV": {"r²SCAN": 1.62, "PBEsol": 1.47, "RPBE": 1.44, "optB86b-vdW": 1.43}}, "directions": "That barrier is for travel within the (0 0 1) plane or any equivalent. A vacancy that goes further than 5.2 Å from the guest wasn't tried, and might open more directions at that barrier.", "migration barrier in all three dimensions (an upper bound), eV": {"r²SCAN": 2.25, "PBEsol": 1.98, "RPBE": 1.93, "optB86b-vdW": 1.92}}, "rates": {"about": "Each is log₁₀ of a rate in s⁻¹, as ν exp(−E/kT) with that functional's energy. ν is 3.6 THz, the frequency in a sine-shaped well of the limiting hop's r²SCAN height, length and mass. That leaves out the entropy and the number of equivalent hops, which can add two or more decades, and an error of 0.1 eV is 0.75 decades at 400 °C.", "one pair's passages over the highest saddle": {"100 °C": {"r²SCAN": -9.3, "PBEsol": -7.3, "RPBE": -6.9, "optB86b-vdW": -6.8}, "400 °C": {"r²SCAN": 0.4, "PBEsol": 1.6, "RPBE": 1.8, "optB86b-vdW": 1.8}, "800 °C": {"r²SCAN": 5.0, "PBEsol": 5.7, "RPBE": 5.8, "optB86b-vdW": 5.8}}}, "the lowest form, in r²SCAN": {"form": "The guest is on a site of Ti, 0.07 Å from its centre. Empty or shared site: Al (2.8 Å from the guest). An atom of Ti (2.8 Å from the guest) stands on a site of Al.", "guest's nearest atoms' distances, Å": {"Al": [2.66, 2.69, 2.84, 2.84, 2.85, 2.85, 2.86, 2.86, 2.86, 2.86], "Ti": [2.76]}, "guest's Bader charge, e": -0.34, "guest's Bader volume, Å³": 21.0, "guest's moment, μB": 0.06, "relaxation volume, Å³": 1.2, "atoms around the guest (x y z from it, Å)": "Al 1.92 1.84 0.00; Al -1.93 1.87 0.00; Ti -1.90 -2.00 0.00; Al 0.00 1.86 2.15; Al 0.00 1.86 -2.15; Al 1.91 -0.06 -2.11; Al 1.91 -0.06 2.11; Al -1.92 -0.06 -2.12; Al -1.92 -0.06 2.12; Al 0.04 -1.98 2.07; Al 0.04 -1.98 -2.07"}, "the highest saddle, in r²SCAN": {"on a hop in which": "the guest moves 2.58 Å", "guest's nearest atoms' distances, Å": {"Al": [2.68, 2.68, 2.68, 2.69, 2.82], "Ti": [2.86, 3.0, 3.12]}, "guest's Bader charge, e": -0.43, "guest's Bader volume, Å³": 23.9, "guest's moment, μB": -0.03, "relaxation volume, Å³": -0.1, "atoms around the guest (x y z from it, Å)": "Al 0.84 1.10 -2.29; Al 0.84 1.10 2.29; Al -1.18 -0.89 -2.24; Al -1.18 -0.89 2.24; Al 2.64 0.97 0.00; Ti -1.00 -2.68 0.00; Ti 0.80 2.89 0.00; Ti -3.00 -0.85 0.00"}, "path": {"about": "Energies here are r²SCAN's with the quicker settings, over form A, which is the lowest with the final ones. These hops can be repeated without end, and each round advances the guest by 5.41 Å along [1 -1 0] on average.", "forms": {"A": {"energy, eV": 0.0, "form": "The guest is on a site of Ti, 0.07 Å from its centre. Empty or shared site: Al (2.8 Å from the guest). An atom of Ti (2.8 Å from the guest) stands on a site of Al."}, "B": {"energy, eV": 0.1, "form": "The guest is on a site of Al, 0.17 Å from its centre. Empty or shared site: Ti (2.5 Å from the guest). An atom of Ti (3.6 Å from the guest) stands on a site of Al."}, "C": {"energy, eV": 0.25, "form": "The guest is on a site of Al, 0.01 Å from its centre. Empty site: Al (3.8 Å from the guest)."}, "D": {"energy, eV": 0.8, "form": "The guest is on a site of Al, 0.02 Å from its centre. Empty site: Al (2.9 Å from the guest)."}, "E": {"energy, eV": 0.79, "form": "The guest is on a site of Al, 0.02 Å from its centre. Empty site: Al (4.8 Å from the guest)."}, "F": {"energy, eV": 0.52, "form": "The guest is on a site of Ti, 0.09 Å from its centre. Empty or shared site: Al (2.9 Å from the guest). An atom of Ti (2.8 Å from the guest) stands on a site of Al."}}, "hops": [{"from": "A", "to": "B", "in which": "the guest moves 2.58 Å", "top, eV": 1.65}, {"from": "B", "to": "C", "in which": "an atom of Ti moves 2.54 Å", "top, eV": 1.35}, {"from": "C", "to": "D", "in which": "an atom of Al moves 2.7 Å", "top, eV": 1.54}, {"from": "D", "to": "E", "in which": "an atom of Al moves 2.62 Å", "top, eV": 1.46}, {"from": "E", "to": "E", "in which": "an atom of Al moves 2.67 Å", "top, eV": 1.49}, {"from": "E", "to": "D", "in which": "an atom of Al moves 2.62 Å", "top, eV": 1.46}, {"from": "D", "to": "C", "in which": "an atom of Al moves 2.7 Å", "top, eV": 1.54}, {"from": "C", "to": "B", "in which": "an atom of Ti moves 2.54 Å", "top, eV": 1.35}, {"from": "B", "to": "A", "in which": "the guest moves 2.58 Å", "top, eV": 1.65}, {"from": "A", "to": "F", "in which": "an atom of Al moves 2.72 Å", "top, eV": 1.3}, {"from": "F", "to": "F", "in which": "an atom of Al moves 2.6 Å", "top, eV": 1.13}, {"from": "F", "to": "A", "in which": "an atom of Al moves 2.72 Å", "top, eV": 1.3}]}, "notes_on_the_results": {"doubts": ["The host's atoms are arranged otherwise in the lowest pair than round the lone vacancy. The other methods take r²SCAN's choice for each, which may itself make their binding energies differ."]}, "run_times": ["r²SCAN relaxation of the perfect supercell, in our DFT code (108 atoms): 36 s on 16 vCPUs (AMD EPYC).", "r²SCAN single points at the full cutoff, on the fine mesh with a search for lower electronic states, and on the coarse mesh, in our DFT code, 8 runs (107 to 108 atoms): 319 to 1,709 s each on 16 vCPUs (AMD EPYC, AMD EPYC 9755, Intel Xeon).", "single points in PBEsol, RPBE, optB86b-vdW, in our DFT code, 4 runs (107 to 108 atoms): 55 to 2,194 s each on 8 vCPUs (AMD EPYC, AMD EPYC 9755).", "relaxations of a reference crystal or molecule in each functional, in our DFT code, 8 runs (1 to 4 atoms): 5 to 43 s each on 8 vCPUs (AMD EPYC, Intel Xeon).", "a search for forms and paths with the learned potential PET-MAD-S 1.6, which only proposes structures (107 atoms): 530 s on 8 vCPUs (Intel Xeon).", "a stretch of the search for the lowest path, which is many r²SCAN relaxations and elastic bands, in our DFT code, 5 runs (107 atoms): 1,615 to 4,525 s each on 16 vCPUs (AMD EPYC, Intel Xeon).", "a search for single sites' forms with the learned potential PET-MAD-S 1.6, which only proposes structures, 2 runs (107 to 108 atoms): 119 to 367 s each on 4 vCPUs (Intel Xeon).", "r²SCAN relaxations of one site, in our DFT code, 2 runs (107 to 108 atoms): 139 to 318 s each on 8 vCPUs (AMD EPYC, Intel Xeon)."]}